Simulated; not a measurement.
{"formula": "CsNbB2O6", "space_group": "Pmn2_1", "property": "point defect", "of": {"defect": "Ba on Cs's site"}, "method": {"name": "r²SCAN supercell at one k-point, searched from several starting structures in PBEsol, relaxed in VASP, given its energies by single points in our DFT code, corrected for its size, and set against HSE06's band edges", "program": "VASP 6.6.1 for the supercells' structures, with our DFT code for their energies, our DFT code for the band edges and the permittivity, and pydefect 0.10.1 for the correction", "known_error": "Twenty donors' levels were 0.15 eV from measured ones on average, but the seven deeper than 0.1 eV were 0.4 off and the worst 1.4; formation energies were 0.5 eV off for Schottky and Frenkel pairs, nearly all in halides, and a like calculation of neutral oxygen vacancies was 0.8 eV off. All those tests but the oxygen vacancies' had VASP's energies for the supercells, and not our DFT code's. The cells weren't relaxed again in our DFT code, which would usually change the energies only slightly. A capture's relaxation and emission peak are more sensitive to that."}, "notes": ["Charges from +1 to −1 were calculated, in a supercell of 80 atoms whose images lie 11.0 Å apart. There, at one mean-value k-point, away from Γ, VASP relaxed eleven defect structures with PBEsol, and then, with r²SCAN, the best at each charge that the defect held. A relaxation stops, often at its first step in the second functional, once it is predicted to gain under 4 meV more in the first or 8 meV in the second, and that gain is counted. One that runs out of steps may have up to 50 meV left. The size correction (after Kumagai and Oba) uses a static permittivity of 8.4 to 10.6 by axis.", "Only the nearest neighbours are listed, so longer bonds may be left out. In such a compound of Nb, HSE06's gap may be too wide as well as too narrow, and the levels' depths err with it. The edges' error also passes into the formation energies of charged states, and of those with a shallow or localised carrier.", "The remaining notes are on the crystal's structure and ground state.", "In a wide-gap oxide of Ti, V, Nb, Ta, Mo or W, the gap in r²SCAN is typically 0 to 15% below the measured edge of absorption, by our tests."], "caution": "Some of these results are doubtful; see the notes after them.", "structure": {"cell": {"a": 7.579, "b": 3.996, "c": 9.766}, "sites": [["Cs", "2a", 0, 0.0305, 0], ["Nb", "2a", 0, 0.3859, 0.3897], ["B", "4b", 0.1632, 0.5111, 0.678], ["O", "2a", 0, 0.5346, 0.7439], ["O", "2a", 0, 0.937, 0.3889], ["O", "4b", 0.1765, 0.4408, 0.5429], ["O", "4b", 0.191, 0.4346, 0.2551]], "relaxed_in": "r²SCAN", "starting_structure": "a measured one from the Crystallography Open Database"}, "values": {"host_band_gap_eV": 4.82, "stable_charges": [1, 0], "further_charges_may_be_stable": true, "transition_levels": [{"charges": "+1/0", "above_valence_band_eV": 4.07, "below_conduction_band_eV": 0.74, "kind": "electron localised at the defect"}], "formation_energy_with_fermi_level_at_valence_band_top_eV": {"+1": -3.19, "0": 0.88}, "formation_energy_with_fermi_level_in_mid_gap_eV": -0.79, "growth_for_these_energies": {"favours_the_defect": "most", "chemical_potentials_from_elements_at_0_K_eV": {"Ba": -3.29, "Cs": -1.44}, "in_equilibrium_with": ["solid CsB₃O₅ from the Materials Project", "solid BaNb₈O₁₄ from the Materials Project", "solid BaNb₂O₆ from the Materials Project", "solid CsBaB₇O₁₂"]}, "unpaired_electrons": {"+1": 0, "0": 1}, "capture_of_a_carrier": {"charge_before": 0, "captures": "hole", "zero_phonon_line_eV": 4.07, "relaxation_energy_eV": 1.02, "mean_phonon_energy_meV": 99, "huang_rhys_factor": null, "classical_barrier_to_nonradiative_capture_eV": 2.29, "emission_peak_if_radiative_eV": 3.05, "emission_width_at_300_K_eV": 0.76}}, "ground_state": {"method": "r²SCAN", "program": "our DFT code", "energy_above_hull_meV_per_atom": 0, "magnetic_order": "none"}, "notes_on_the_results": {"notes": ["Aligned by the mean electrostatic potential, HSE06's valence-band top lies 0.74 eV below r²SCAN's, and its conduction-band bottom 0.27 eV above r²SCAN's, whose gap is 3.81 eV with the supercell's settings. Unless it is said below, a deep level stays put while those edges move, so its depth changes by that edge's shift.", "The formation energies and levels are from single points in our DFT code with r²SCAN, at the same k-point, on the structures that VASP relaxed: the perfect cell's and the defect's at a charge of +1, and also as the trapped electron distorts it. The elements' energies are our DFT code's too, as the chemical potentials are. The structures, the spins, the orbitals that decide which states count and the relaxation that follows a capture are VASP's. So are r²SCAN's own gap and band edges above, and the energy by which the perfect crystal traps a carrier, which therefore compares only roughly with the energies here.", "At the level (+1/0) the electron is localised on a single Nb (one with 6 O neighbours). Its energy is taken from the orbital that it fills, in the distorted cell with that orbital empty, since r²SCAN would spread it out, and moves with the conduction-band bottom from r²SCAN to HSE06. It isn't known whether the defect can turn negative, since no starting structure put a second electron into the first one's distortion.", "At a charge of +1, it has 10 O at 2.88 to 3.51 Å and 4 B at 3.35 to 3.58 Å, where Cs had 10 O at 3.12 to 3.74 Å and 4 B at 3.59 to 3.77 Å. At a charge of 0 the defect has the localised electron. 83% of its orbital is on one Nb. The Nb's 6 bonds to O, of 1.81 to 2.19 Å, lengthen by between 0.01 and 0.11 Å.", "At a charge of 0 the defect can capture a hole from the valence-band top, which frees 4.07 eV. The atoms then move, by 3.0 amu^½ Å in mass-weighted distance, and give 1.02 eV to phonons, so the emission peaks at 3.05 eV. Of that relaxation, 0.33 eV is the correction for the cell's size, mostly for the ions' polarisation beyond it. The motion and its forces are only those within the cell. By the forces that set off that motion, the phonons' mean energy is 99 meV, and so the Huang–Rhys factor is 10. That makes the band 0.75 eV wide at half its height in the cold, and 0.76 eV at 300 K. The two states' parabolas cross 2.3 eV up, which is the classical barrier to capture without light. Any error in HSE06's gap passes into these energies. Stiff modes rule the phonons' mean energy, and far softer ones the atoms' motion, so that Huang–Rhys factor can't be trusted. The hole is taken from its band's edge, though by this method it first traps itself in this crystal, by 0.85 eV, which would lower the zero-phonon line by as much. In our tests in GaN, this method's emission peaks were 0.15 to 0.9 eV too low.", "At a charge of −1 the extra electrons spread widely from each of the search's usual starting structures that settled in PBEsol, whose conduction band lies too low. So four distorted starting structures were relaxed again at a k-point where that band lies 0.07 eV higher. None gave a settled structure with those electrons localised in the gap. A DX centre isn't ruled out.", "By this method an electron also traps itself in the perfect crystal, by 0.27 eV, so no more than the rest of its depth binds it to the defect.", "O₂ is taken as no richer than at 1000 K and 1 bar, and all else is at 0 K. With the Fermi level less than 3.19 eV above the valence-band top its energy is below zero, so it would form until it had pushed the Fermi level back."]}, "run_times": {"this_property": ["Our DFT code, r²SCAN single point, 4 runs: from 16 s (20 atoms, 36 k-points) to 47 s (80 atoms, 1 k-point, charged cell) on 4 vCPUs (Intel Xeon), summing to 2.4 min.", "Our DFT code, HSE06 single point with band energies (20 atoms, 20 k-points, bands at 4 k-points): 45 s on 16 vCPUs (AMD EPYC).", "Our DFT code, r²SCAN single point with band energies (20 atoms, 72 k-points, bands at 4 k-points): 23 s on 4 vCPUs (AMD EPYC).", "Our DFT code, r²SCAN DFPT Γ-point phonons, permittivity and Born charges with their ground state (20 atoms, 36 k-points, further k-points of its own for the field's response): 57 s on 16 vCPUs (AMD EPYC).", "pydefect, finite-size charge corrections, 22 runs: 2 to 5 s each on 4 vCPUs, summing to 67 s.", "Our DFT code, r²SCAN single point with band energies (20 atoms, 72 k-points, bands at 14 k-points): 49 s on 4 vCPUs (Intel Xeon).", "Its runs, timed or not, include those on the perfect crystal, and any on an element, but not those behind its hull of competing phases."]}}